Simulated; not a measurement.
{"formula": "Hf2AuGa3", "space_group": "Cm", "property": "optical response and colour of a metal", "method": {"name": "r²SCAN", "program": "dft", "known_error": "In our tests on 21 metals, its reflectance near 633 nm missed the measured one by 4 percentage points in the median, but by 19 to 28 in copper, TiN and AuAl₂, and in an earlier test by 38 in VN."}, "notes": ["The spectrum is that of independent particles, without local fields or spin–orbit coupling. The free electrons' damping isn't calculated, but taken as 0.1 eV. The transitions between bands are smeared by 0.1 eV, and their lifetimes, which would smooth peaks and dips, are left out.", "A reflectance is a flat surface's at normal incidence, and the colour is that of its mirror reflection in daylight. They and ε are means over polarisations. The film is free-standing and has that mean ε, and the sunlight is AM1.5G. The sphere is far smaller than the wavelength, and a value for a range is a mean over photon energy.", "The lowest plasmon is taken as the first energy at which ε₁ rises through zero with an ε₂ under 2, or under 5 if that zero is sharp. The strongest peak of energy loss can lie far higher. Over 8 eV ε₁ often grazes zero, so the plasmon can be many eV wide, and another zero could have counted. Its energy hasn't been tested against measurement."], "values": {"unscreened_plasma_energy_of_free_electrons_eV": 3.57, "least_unscreened_plasma_energy_over_polarisations_eV": 3.24, "polarisation_of_plasmon_and_onset": "in the direction in which the crystal conducts best", "lowest_plasmon_eV": 15.03, "interband_onset_eV": null, "reflectance_percent": {"450 nm": 50, "550 nm": 50, "633 nm": 49, "650 nm": 49}, "permittivity_at_633_nm": {"ε1": 6.4, "ε2": 20}, "interband_ε2": {"0.5 eV": 50, "0.75 eV": 50, "1 eV": 35, "1.25 eV": 26, "1.5 eV": 21, "2 eV": 20, "3 eV": 16, "5 eV": 14}, "colour_CIELAB": {"L*": 76, "a*": -1, "b*": 0, "C*": 1}, "sunlight_absorbed_by_an_opaque_piece_percent": 45, "daylight_through_a_10_nm_film_percent": 22, "width_of_hyperbolic_range_eV": 0.0, "absorption_of_a_small_sphere_in_water_um2_per_um3": {"400 to 700 nm": 12, "700 to 1350 nm": 5.5}, "mean_interband_ε2_from_800_to_2500_nm": 36}, "structure": {"cell": {"a": 10.115, "b": 4.107, "c": 6.583, "beta": 129.95}, "sites": [["Hf", "2a", 0, 0, 0], ["Hf", "2a", 0.1195, 0, 0.625], ["Au", "2a", 0.3957, 0, 0.214], ["Ga", "2a", 0.3993, 0, 0.6159], ["Ga", "2a", 0.7126, 0, 0.4268], ["Ga", "2a", 0.7124, 0, 0.013]], "relaxed_in": "r²SCAN", "starting_structure": "a guess, made by putting other elements into another crystal's structure, and relaxing or resizing it with learned potentials"}, "ground_state": {"method": "r²SCAN", "program": "dft", "energy_above_hull_meV_per_atom": 30, "magnetic_order": "none"}, "notes_on_the_results": {"notes": ["The free electrons' plasma energy is 3.57 eV (4.0 at 7° from c, 3.4 nearly perpendicular to the bc plane and 3.2 along b). The plasmon is given for light polarised in the direction in which the crystal conducts best. That polarisation's ε₁ first rises through zero at 1.51 eV, but with an ε₂ of 18 that is too damped to count as a plasmon. The lowest zero that is sharp, or has little loss, is the plasmon at 15.03 eV.", "For light polarised in the direction in which the crystal conducts best, the ε₂ of the transitions between bands is already over 1 at 0.3 eV, the lowest energy that is looked at, so no onset is given. A clear window, in which it stays under 1 just above the plasmon, is looked for only where the plasmon lies under 5 eV.", "At 633 nm, depending on the polarisation, the reflectance runs from 47 to 53%, a contrast of 6 points.", "The absorption of a small sphere of it in water has no strong, clear peak between 0.5 and 5 eV, but rises to 39 μm² per μm³ by 5 eV. The sphere's plasmon needs ε₁ near −3.5 and a small ε₂.", "From 2.47 eV to 3.85 eV, ε₁ is negative for one polarisation and positive for another, and that is the widest of several such stretches. But to count as hyperbolic it has to be larger in size than ε₂ in both, and no such range is 0.05 eV wide. Within that stretch it comes nearest at 3.00 eV, where ε is −4.8 + 16i nearly perpendicular to the bc plane and 5.0 + 15i at 3° from c."]}, "run_times": {"this_property": ["r²SCAN single point with independent-particle optics (6 atoms, 576 k-points, 144-point k-mesh for the optics, 98 bands, k·p interpolation between the k-points): 83 s on 4 vCPUs (AMD EPYC)."]}}